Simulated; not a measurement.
{"property": "migration barrier of a dopant or an impurity", "host": "ZrO2", "host_structure": "monoclinic", "guest": "Sb", "defect": "interstitial Sb", "charge": 5, "unpaired_electrons": 0, "choice_of_charge": "A rough first look in r²SCAN tried the charges +5, +3, +1 and −1. This one was taken as the lowest of those over part of the gap. It needn't be the stable one at a given Fermi level.", "definition": "The highest point of the lowest path that was found on which the guest can travel without end in at least one direction, counted from the defect's lowest form (a form is a relaxed local minimum), at a fixed charge and spin. As for diffusion in equilibrium, the path needn't pass through that form, though a guest that starts there has to get out of it first. The guest may take a host atom's site while that atom stays beside it (within 3.3 Å for the lowest form, unless the path has a lower one, and about 4.7 Å on the way, or 0.3 Å more in the larger cell). It leaves out the energy to form the defect, and any trapping at others.", "method": "Plane-wave PAW DFT in our DFT code, on the host's r²SCAN lattice, with the supercell fixed and all atoms free. Forms were relaxed from many starts and joined by climbing-image elastic bands, in r²SCAN at 420 eV, in 96 sites with one mean-value k-point. The search then went on from its low forms and hops in 240 sites with the Γ point. In all it took 205 relaxations and 145 bands in r²SCAN. r²SCAN's barrier is from single points on the deciding structures, at 520 eV with one mean-value k-point. HSE06's adds to each of those the change from r²SCAN to HSE06 in the 96-site cell, where both relaxed the forms and the bands. HSE06 had no search of its own. The barrier has no spin polarisation. Single points at 420 eV, with the searches' k-points, then tested the lowest form and the highest saddle against r²SCAN's triplet and, if that lay under 2.5 eV above, against a start with opposite spins. Warnings about magnetism can come from those. A charged cell has a uniform background, and no correction, which would nearly cancel in a barrier. There is no zero-point, thermal, spin–orbit or added dispersion term.", "known_errors": "Against measured barriers of interstitials, r²SCAN missed 13 in covalent semiconductors, mostly silicon, by 0.11 eV on average (at worst 0.75 too low); 5 of H, Li and He in TiO₂, SnO₂ and In₂O₃ by 0.42 eV on average (at worst 1.15 too low); and 10 loosely measured ones, most in nitrides, by 0.43 eV on average (at worst 1.15 too low). HSE06 did about as well. None was of a halogen or in HfO₂, ZrO₂ or Al₂O₃, and a measured barrier can include trapping or be along a harder direction. The search can miss a lower form or path. A second one, with other random starts and twice the effort, moved 3 of 97 barriers by over 0.1 eV. VASP, on the same structures, came within 0.02 eV of 18 r²SCAN barriers of closed-shell defects in hosts with a gap, on average, and 0.11 at worst.", "doubts": ["Some of these results are doubtful; see the notes after them."], "migration_barrier_eV": {"r2SCAN": 2.33, "HSE06": 2.37}, "r2SCAN_barrier_is_for_travel": "along [1 0 1]", "directions": {"about": "These are r²SCAN's as relaxed, and those by extent count from form A. Directions and planes are in the conventional cell, and stand for their equivalents, which together may span more dimensions than one path does. All but the lowest had a lighter search, and so are upper bounds.", "r2SCAN_barriers_by_extent_of_travel_eV": {"along [1 0 1]": 2.34, "in all three dimensions": 2.75}}, "path": {"about": "Structures and energies here are r²SCAN's as relaxed, before the final single points, and energies count from form A. A letter stands for all of a form's copies by symmetry, and a hop may be taken either way. Up to five of the lowest forms are listed, with those on the path. Other atoms than those named may lie well off their sites.", "forms": {"A": {"r2SCAN_energy_eV": 0.0, "is": "Sb between the sites. Nearest to the guest are 6 O at 1.92 to 2.08 Å."}, "B": {"r2SCAN_energy_eV": 0.05, "is": "Sb on a site of Zr, with a displaced Zr atom 3.2 Å from it. Nearest to the guest are 6 O at 1.92 to 2.13 Å."}, "C": {"r2SCAN_energy_eV": 0.37, "is": "Sb 0.6 Å from a site of Zr, with a displaced Zr atom 2.7 Å from it. Nearest to the guest are 6 O at 1.91 to 2.13 Å."}, "D": {"r2SCAN_energy_eV": 0.65, "is": "Sb between the sites. Nearest to the guest are 6 O at 1.92 to 2.06 Å."}, "E": {"r2SCAN_energy_eV": 0.83, "is": "Sb on a site of Zr, with a displaced Zr atom 3.0 Å from it. Nearest to the guest are 7 O at 1.95 to 2.21 Å."}, "F": {"r2SCAN_energy_eV": 1.21, "is": "Sb between the sites. Nearest to the guest are 6 O at 1.87 to 2.11 Å."}, "G": {"r2SCAN_energy_eV": 1.58, "is": "Sb between the sites, with a displaced Zr atom 3.0 Å from it. Nearest to the guest are 5 O at 1.88 to 2.04 Å."}}, "hops": [{"hop": 1, "between": ["F", "A"], "largest_moves": "Sb by 2.1 Å and Zr by 1.5 Å", "r2SCAN_energies_along_it_eV": [1.21, 2.06, 2.34, 2.12, 1.63, 0.87, 0.75, 0.33, 0.0], "is_the_highest": true}, {"hop": 2, "between": ["F", "G"], "largest_moves": "Zr by 1.5 Å and Sb by 1.4 Å", "r2SCAN_energies_along_it_eV": [1.21, 1.42, 1.93, 2.08, 2.12, 2.32, 2.25, 1.91, 1.58]}, {"hop": 3, "between": ["G", "G"], "largest_moves": "Sb by 1.2 Å", "r2SCAN_energies_along_it_eV": [1.58, 1.74, 2.32, 1.94, 1.62, 1.58]}], "a_sequence_of_hops_that_repeats": [1, 2, 3, 2, 1], "at_the_highest_saddle": "Nearest to the guest are 6 O at 1.88 to 2.05 Å."}, "r2SCAN_as_relaxed_by_sites_in_the_supercell_eV": {"96": 2.56, "240": 2.34, "96, for the larger cell's form and saddle": 2.65}, "structures": {"about": "The cells are the host's r²SCAN ones. The atoms are those within 4.5 Å of the guest, in Å from it, as r²SCAN relaxed them. The saddle needn't lie beside the lowest form.", "space_group": "P2_1/c (14)", "conventional_cell_ang": [[5.154, 0.0, 0.0], [0.0, 5.226, 0.0], [-0.872, 0.0, 5.259]], "supercell_ang": [[-3.41, 10.451, -10.518], [3.41, 10.451, 10.518], [14.59, 0.0, 5.259]], "lowest_form": ["Sb 0.00 0.00 0.00", "O 0.11 -0.82 1.74", "O -0.11 0.82 -1.74", "O -0.60 1.64 0.85", "O 0.60 -1.64 -0.85", "O -1.87 -0.92 0.02", "O 1.87 0.92 -0.02", "Zr -2.08 0.31 1.84", "Zr 2.08 -0.31 -1.84", "Zr -1.41 2.58 -1.12", "Zr 1.41 -2.58 1.12", "O -2.93 1.36 -0.05", "O 2.93 -1.36 0.05", "Zr -1.25 -2.89 -1.16", "Zr 1.25 2.89 1.16", "O 1.88 1.35 2.53", "O -1.88 -1.35 -2.53", "O -0.41 -3.43 0.78", "O 0.41 3.43 -0.78", "O 1.00 -0.89 -3.46", "O -1.00 0.89 3.46", "Zr 3.49 0.14 1.56", "Zr -3.49 -0.14 -1.56", "O -2.36 1.38 -2.73", "O 2.36 -1.38 2.73", "Zr -0.83 0.19 -3.78", "Zr 0.83 -0.19 3.78", "O 2.81 1.34 -2.76", "O -2.81 -1.34 2.76"], "highest_saddle": ["Sb 0.00 0.00 0.00", "O -1.21 1.08 0.95", "O -1.30 -1.37 -0.47", "O 0.80 -1.31 1.23", "O 1.30 -0.96 -1.24", "O -0.42 1.30 -1.53", "O 1.31 1.24 0.97", "Zr 0.49 2.85 -0.26", "O 2.09 1.48 -1.39", "Zr 2.92 0.02 0.17", "Zr 0.39 -2.93 -0.15", "O -1.95 -0.95 2.03", "Zr -2.96 -0.05 0.35", "Zr 0.92 0.39 -2.98", "O -0.84 -0.82 -3.17", "Zr -0.83 0.10 3.30", "O -3.30 1.44 -1.10", "Zr -2.12 -2.22 -2.41", "O -1.32 3.64 -0.51", "O -0.43 -3.39 -2.01", "O 3.32 -0.68 2.07", "O -1.32 2.00 3.28", "O -3.71 -1.13 -1.34", "O 3.75 -1.67 -0.50", "O 0.64 -1.16 3.95", "Zr 2.20 -2.22 2.89", "O 1.08 3.96 1.33", "O -0.88 -4.19 0.62", "O 1.52 -3.77 1.49", "O -3.76 1.48 1.56", "Zr -2.22 2.99 -2.34", "O 1.97 -3.79 -1.17", "O 1.00 1.42 4.10"]}, "notes_on_the_results": {"doubts": ["r²SCAN's barrier changed by -0.31 eV from the smaller supercell to the larger, so it may not be converged in the cell's size."]}, "warnings_in_any_run_including_those_set_aside": {"cutoff_below_recommended": "The cutoff of 420 eV is below the recommended 500 eV.", "changed_orbitals": "An atom's p, d or f electrons moved to other orbitals or atoms between two SCF runs.", "neb_end_point": "The last end point has a residual force of 0.899 eV/Å, so the barrier from this end point is underestimated.", "lost_moment": "An atom or the cell lost its initial magnetic moment."}, "run_times": ["a first look at one charge, with several r²SCAN relaxations side by side, in our DFT code (97 atoms): 260 s on 16 vCPUs (AMD EPYC).", "a stretch of the search, which is many r²SCAN relaxations and elastic bands, in our DFT code, 4 runs (97 to 241 atoms): 1,509 to 6,295 s each on 16 vCPUs (AMD EPYC).", "r²SCAN single point, in our DFT code, 2 runs (97 atoms): 22 to 24 s each on 16 vCPUs (AMD EPYC).", "r²SCAN single point, at the higher cutoff and on the finer mesh, in our DFT code, 5 runs (241 atoms): 64 to 94 s each on 16 vCPUs (AMD EPYC).", "relaxations in r²SCAN and then in HSE06, in our DFT code, 2 runs (97 atoms): 87 to 106 s each on 16 vCPUs (AMD EPYC).", "elastic bands in r²SCAN and then in HSE06, with their ends' relaxations, in our DFT code, 3 runs (97 atoms): 621 to 668 s each on 16 vCPUs (AMD EPYC).", "HSE06 single point, in our DFT code (97 atoms): 72 s on 16 vCPUs (AMD EPYC).", "r²SCAN single points that test a closed shell against spin-polarised states, in our DFT code, 3 runs (97 to 241 atoms): 54 to 209 s each on 16 vCPUs (AMD EPYC)."]}